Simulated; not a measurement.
{"series": "The ions of MCp(N2), in the gas", "what_changes": "the central atom, M", "about": "These values are gathered from the members' own records, and the series may have further members that aren't given here. A pair of members is compared in the methods that have both. The methods disagree on it if two put it in opposite orders, each by more than any stated margin, and it's otherwise too close to tell if one is within that margin. Signs are counted likewise. A percentage is null where the mean size is within the margin. Agreement between methods doesn't show that they're right.", "quantities": [{"quantity": "the vertical ionisation energy, in eV", "methods_and_checks": ["Single points in PySCF, in a triple-zeta basis with diffuse functions (quadruple zeta for CCSD(T)), on ωB97X-D3(BJ) structures, with a shared spin–orbit shift and, unless the value is vertical, zero-point energy. A member may never have been made. The check that follows covers only the members that are marked as within it. On 24 measured vertical ionisation energies of transition metals' compounds (d⁰ and d¹⁰ halides and oxides, metallocenes and two carbonyls), ωB97M-V is off by a mean of 0.22 eV (2.3%), which passes the limit of 5% that was set beforehand, as do its trends."], "members": [{"member": "CoCp(N2)", "note": "It's within the check.", "ωB97M-V": 6.95, "PBE0-D3(BJ)": 6.97, "r²SCAN-D4": 7.21, "B2GP-PLYP-D3(BJ)": 7.49, "CCSD(T)": 7.07}, {"member": "RhCp(N2)", "note": "In the reference determinant of B2GP-PLYP-D3(BJ), RhCp(N2)⁺ at the neutral's structure is a mixture of spins (⟨S²⟩ is 0.92, against 0.75 for a pure doublet), which makes B2GP-PLYP-D3(BJ) less sure. The singlet of RhCp(N2) lies too close to its triplet to be sure of its spin.", "ωB97M-V": 6.68, "PBE0-D3(BJ)": 6.78, "r²SCAN-D4": 6.85, "B2GP-PLYP-D3(BJ)": 6.7, "CCSD(T)": 6.66}, {"member": "IrCp(N2)", "ωB97M-V": 6.75, "PBE0-D3(BJ)": 6.85, "r²SCAN-D4": 6.99, "B2GP-PLYP-D3(BJ)": 6.77, "CCSD(T)": 6.78}, {"member": "CuCp(N2)", "ωB97M-V": 7.73, "PBE0-D3(BJ)": 7.73, "r²SCAN-D4": 7.76, "B2GP-PLYP-D3(BJ)": 7.84, "CCSD(T)": 7.83}], "agreement": {"margin": 0.05, "all methods": {"on_each_member's_sign": {"agree": 4, "disagree": 0}, "on_each_pair's_order": {"agree": 6, "disagree": 0}}, "PBE0-D3(BJ) against ωB97M-V": {"on_each_member's_sign": {"agree": 4, "disagree": 0}, "on_each_pair's_order": {"agree": 6, "disagree": 0}, "mean_difference": 0.055, "mean_absolute_difference_as_percent_of_the_mean_size": 0.8, "mean_absolute_difference_in_changes_between_members_as_percent_of_their_mean_size": 11.3}, "r²SCAN-D4 against ωB97M-V": {"on_each_member's_sign": {"agree": 4, "disagree": 0}, "on_each_pair's_order": {"agree": 6, "disagree": 0}, "mean_difference": 0.175, "mean_absolute_difference_as_percent_of_the_mean_size": 2.5, "mean_absolute_difference_in_changes_between_members_as_percent_of_their_mean_size": 22.7}, "B2GP-PLYP-D3(BJ) against ωB97M-V": {"on_each_member's_sign": {"agree": 4, "disagree": 0}, "on_each_pair's_order": {"agree": 6, "disagree": 0}, "mean_difference": 0.172, "mean_absolute_difference_as_percent_of_the_mean_size": 2.5, "mean_absolute_difference_in_changes_between_members_as_percent_of_their_mean_size": 49.3}, "CCSD(T) against ωB97M-V": {"on_each_member's_sign": {"agree": 4, "disagree": 0}, "on_each_pair's_order": {"agree": 6, "disagree": 0}, "mean_difference": 0.0575, "mean_absolute_difference_as_percent_of_the_mean_size": 1.0, "mean_absolute_difference_in_changes_between_members_as_percent_of_their_mean_size": 14.6}}}, {"quantity": "the adiabatic ionisation energy, in eV", "methods_and_checks": ["Single points in PySCF, in a triple-zeta basis with diffuse functions (quadruple zeta for CCSD(T)), on ωB97X-D3(BJ) structures, with a shared spin–orbit shift and, unless the value is vertical, zero-point energy. A member may never have been made. Each ion has the lowest form that any start reached. Other isomers weren't searched for, and may lie lower. The check that follows covers only the members that are marked as within it. On 23 measured adiabatic ionisation energies of transition metals' compounds (small oxides, carbonyls, Cp compounds and three monofluorides), ωB97M-V is off by a mean of 0.22 eV (2.9%), which passes the limit of 5% that was set beforehand, as do its trends."], "members": [{"member": "CoCp(N2)", "ωB97M-V": 6.77, "PBE0-D3(BJ)": 6.87, "r²SCAN-D4": 7.2, "B2GP-PLYP-D3(BJ)": 7.35, "CCSD(T)": 6.96}, {"member": "RhCp(N2)", "note": "The singlet of RhCp(N2) lies too close to its triplet to be sure of its spin.", "ωB97M-V": 6.42, "PBE0-D3(BJ)": 6.53, "r²SCAN-D4": 6.64, "B2GP-PLYP-D3(BJ)": 6.37, "CCSD(T)": 6.41}, {"member": "IrCp(N2)", "ωB97M-V": 6.56, "PBE0-D3(BJ)": 6.7, "r²SCAN-D4": 6.88, "B2GP-PLYP-D3(BJ)": 6.62, "CCSD(T)": 6.63}, {"member": "CuCp(N2)", "note": "CuCp(N2)⁺ keeps 1 imaginary mode, of up to 80i cm⁻¹, which pushing the atoms that way didn't remove.", "ωB97M-V": 7.52, "PBE0-D3(BJ)": 7.58, "r²SCAN-D4": 7.68, "B2GP-PLYP-D3(BJ)": 7.72, "CCSD(T)": 7.68}], "agreement": {"margin": 0.05, "all methods": {"on_each_member's_sign": {"agree": 4, "disagree": 0}, "on_each_pair's_order": {"agree": 6, "disagree": 0}}, "PBE0-D3(BJ) against ωB97M-V": {"on_each_member's_sign": {"agree": 4, "disagree": 0}, "on_each_pair's_order": {"agree": 6, "disagree": 0}, "mean_difference": 0.103, "mean_absolute_difference_as_percent_of_the_mean_size": 1.5, "mean_absolute_difference_in_changes_between_members_as_percent_of_their_mean_size": 7.1}, "r²SCAN-D4 against ωB97M-V": {"on_each_member's_sign": {"agree": 4, "disagree": 0}, "on_each_pair's_order": {"agree": 6, "disagree": 0}, "mean_difference": 0.283, "mean_absolute_difference_as_percent_of_the_mean_size": 4.1, "mean_absolute_difference_in_changes_between_members_as_percent_of_their_mean_size": 25.9}, "B2GP-PLYP-D3(BJ) against ωB97M-V": {"on_each_member's_sign": {"agree": 4, "disagree": 0}, "on_each_pair's_order": {"agree": 6, "disagree": 0}, "mean_difference": 0.198, "mean_absolute_difference_as_percent_of_the_mean_size": 3.3, "mean_absolute_difference_in_changes_between_members_as_percent_of_their_mean_size": 57.8}, "CCSD(T) against ωB97M-V": {"on_each_member's_sign": {"agree": 4, "disagree": 0}, "on_each_pair's_order": {"agree": 6, "disagree": 0}, "mean_difference": 0.103, "mean_absolute_difference_as_percent_of_the_mean_size": 1.6, "mean_absolute_difference_in_changes_between_members_as_percent_of_their_mean_size": 19.7}}}, {"quantity": "the adiabatic electron affinity, in eV", "methods_and_checks": ["Single points in PySCF, in a triple-zeta basis with diffuse functions (quadruple zeta for CCSD(T)), on ωB97X-D3(BJ) structures, with a shared spin–orbit shift and, unless the value is vertical, zero-point energy. A member may never have been made. Each ion has the lowest form that any start reached. Other isomers weren't searched for, and may lie lower. The check that follows covers only the members that are marked as within it. On 36 measured adiabatic electron affinities of transition metals' compounds (mostly oxides and carbonyls, with only two halides), ωB97M-V is off by a mean of 0.20 eV (9.8%), which passes the limit of 12% that was set beforehand, as do its trends."], "members": [{"member": "CoCp(N2)", "note": "In ωB97M-V, CoCp(N2)⁻ is a mixture of spins (⟨S²⟩ is 1.23, against 0.75 for a pure doublet), and no energy is corrected for that.", "ωB97M-V": 0.37, "PBE0-D3(BJ)": 0.47, "r²SCAN-D4": 0.84, "B2GP-PLYP-D3(BJ)": 0.07, "CCSD(T)": 0.63}, {"member": "RhCp(N2)", "note": "The singlet of RhCp(N2) lies too close to its triplet to be sure of its spin.", "ωB97M-V": 1.04, "PBE0-D3(BJ)": 1.15, "r²SCAN-D4": 1.32, "B2GP-PLYP-D3(BJ)": 1.41, "CCSD(T)": 1.28}, {"member": "IrCp(N2)", "ωB97M-V": 1.13, "PBE0-D3(BJ)": 1.25, "r²SCAN-D4": 1.36, "B2GP-PLYP-D3(BJ)": 1.54, "CCSD(T)": 1.38}, {"member": "CuCp(N2)", "note": "In ωB97M-V the anion lies above the neutral and a free electron, so it's at best metastable.", "ωB97M-V": -0.12, "PBE0-D3(BJ)": -0.01, "r²SCAN-D4": -0.05, "B2GP-PLYP-D3(BJ)": -0.26, "CCSD(T)": -0.39}], "agreement": {"margin": 0.05, "all methods": {"on_each_member's_sign": {"agree": 3, "disagree": 0, "too_close_to_tell": 1}, "on_each_pair's_order": {"agree": 5, "disagree": 0, "too_close_to_tell": 1}}, "PBE0-D3(BJ) against ωB97M-V": {"on_each_member's_sign": {"agree": 3, "disagree": 0, "too_close_to_tell": 1}, "on_each_pair's_order": {"agree": 6, "disagree": 0}, "mean_difference": 0.11, "mean_absolute_difference_as_percent_of_the_mean_size": 16.5, "mean_absolute_difference_in_changes_between_members_as_percent_of_their_mean_size": 1.4}, "r²SCAN-D4 against ωB97M-V": {"on_each_member's_sign": {"agree": 3, "disagree": 0, "too_close_to_tell": 1}, "on_each_pair's_order": {"agree": 5, "disagree": 0, "too_close_to_tell": 1}, "mean_difference": 0.263, "mean_absolute_difference_as_percent_of_the_mean_size": 39.5, "mean_absolute_difference_in_changes_between_members_as_percent_of_their_mean_size": 28.3}, "B2GP-PLYP-D3(BJ) against ωB97M-V": {"on_each_member's_sign": {"agree": 4, "disagree": 0}, "on_each_pair's_order": {"agree": 6, "disagree": 0}, "mean_difference": 0.085, "mean_absolute_difference_as_percent_of_the_mean_size": 45.9, "mean_absolute_difference_in_changes_between_members_as_percent_of_their_mean_size": 59.7}, "CCSD(T) against ωB97M-V": {"on_each_member's_sign": {"agree": 4, "disagree": 0}, "on_each_pair's_order": {"agree": 6, "disagree": 0}, "mean_difference": 0.12, "mean_absolute_difference_as_percent_of_the_mean_size": 38.3, "mean_absolute_difference_in_changes_between_members_as_percent_of_their_mean_size": 36.2}}}, {"quantity": "the peak of the total cross section for ionisation by electrons, in Å²", "methods_and_checks": ["The binary-encounter-Bethe (BEB) model, on PySCF's Hartree–Fock orbitals with its threshold moved to DFT's ionisation energy, or on G₀W₀'s levels from ωB97X-D3(BJ). Both have core potentials beyond Ne. On 1 measured peak cross section of a transition metal's compound, BEB on Hartree–Fock's levels is off by 0.30 Å² (2.0%), but that is too few to judge."], "members": [{"member": "CoCp(N2)", "BEB on Hartree–Fock's levels": 16.7, "BEB on G₀W₀'s levels": 19.4}, {"member": "RhCp(N2)", "note": "The singlet of RhCp(N2) lies too close to its triplet to be sure of its spin.", "BEB on Hartree–Fock's levels": 19.3, "BEB on G₀W₀'s levels": 23.0}, {"member": "IrCp(N2)", "BEB on Hartree–Fock's levels": 19.6, "BEB on G₀W₀'s levels": 23.3}, {"member": "CuCp(N2)", "BEB on Hartree–Fock's levels": 15.6, "BEB on G₀W₀'s levels": 18.7}], "agreement": {"BEB on G₀W₀'s levels against BEB on Hartree–Fock's levels": {"on_each_member's_sign": {"agree": 4, "disagree": 0}, "on_each_pair's_order": {"agree": 6, "disagree": 0}, "mean_difference": 3.3, "mean_absolute_difference_as_percent_of_the_mean_size": 18.5, "mean_absolute_difference_in_changes_between_members_as_percent_of_their_mean_size": 24.7}}}, {"quantity": "the mean static electronic polarisability, in Å³", "methods_and_checks": ["ωB97M-V without its VV10 term, in PySCF, with all electrons in x2c-TZVPPall and diffuse functions. The polarisability is the electronic part alone, from the dipole in small static fields. The check that follows covers only the members that are marked as within it. On 16 measured polarisabilities (of hydrides, halides, three metallocenes and OsO4), ωB97M-V is off by a mean of 0.31 Å³ (3.6%), which passes the limit of 6% that was set beforehand, as do its trends."], "members": [{"member": "CoCp(N2)", "ωB97M-V": 14.7}, {"member": "RhCp(N2)", "note": "The singlet of RhCp(N2) lies too close to its triplet to be sure of its spin.", "ωB97M-V": 16.3}, {"member": "IrCp(N2)", "ωB97M-V": 16.6}, {"member": "CuCp(N2)", "ωB97M-V": 14.1}]}]}